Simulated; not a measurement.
{"formula": "Ca2(CN2)Cl2", "space_group": "C2/m", "property": "relaxed structure and formation energy", "method": {"name": "r²SCAN", "program": "dft", "known_error": "On compounds other than oxides and halides in our tests, it missed measured formation enthalpies by 0.06 eV per atom and volumes by 1.6% on average. Its competing phases and elements may have used any of our builds. Put on one zero, their energies agreed within 0.13 meV per atom in nine of ten, but about one magnetic run in fifty ended in another state."}, "notes": ["A learned potential took the relaxation's first steps, and DFT finished it. No distortion of lower symmetry was looked for, except any that an order of spins or orbitals brings, so the crystal may be unstable against one.", "The hull is built from a list of measured and predicted phases of these elements, in the same method. Most of those were relaxed by a learned potential and then loosely by DFT, which in a few left the potential's cell as it was.", "The formation energy is relative to fcc Ca, graphite, N₂ molecules and Cl₂ molecules.", "Our list of phases has no other structure of this formula, so none was compared.", "The gap in r²SCAN is typically 20 to 30% too narrow, by our tests."], "structure": {"cell": {"a": 9.352, "b": 3.984, "c": 6.937, "beta": 98.21}, "sites": [["Ca", "4i", 0.3137, 0, 0.2273], ["C", "2a", 0, 0, 0], ["N", "4i", 0.1185, 0, 0.9437], ["Cl", "4i", 0.3727, 0, 0.6469]], "relaxed_in": "r²SCAN", "before_relaxation": {"source": "a calculated one, made by putting other elements into a structure from the Materials Project or the Crystallography Open Database and relaxing it with the learned potential PET-OMat", "space_group": "C2/m", "cell": {"a": 9.403, "b": 4.011, "c": 7.015, "beta": 98.17}, "sites": [["Ca", "4i", 0.3133, 0, 0.2271], ["C", "2a", 0, 0, 0], ["N", "4i", 0.1189, 0, 0.9442], ["Cl", "4i", 0.3724, 0, 0.6454]]}}, "values": {"formation_energy_eV_per_atom": -1.781, "energy_above_hull_meV_per_atom": 0, "cohesive_energy_eV_per_atom": 5.2, "band_gap_eV": 5.04, "gap_is_direct": false, "least_direct_gap_eV": 5.18, "density_g_per_cm3": 2.48, "volume_Å3_per_atom": 18.27, "magnetic_order": "none", "dimensions_of_bonding": 3, "is_polar": false, "nearest_neighbours_Å": {"C–N": 1.23, "Ca–N": 2.45, "Ca–Cl": 2.86}, "neighbours": {"Ca": "3 N (2 at 2.45 and 1 at 2.49 Å) and 4 Cl (2 at 2.86, 1 at 2.88 and 1 at 2.94 Å)", "C": "2 N at 1.23 Å (180° apart)", "N": "1 C at 1.23 Å and 3 Ca (2 at 2.45 and 1 at 2.49 Å)", "Cl": "4 Ca (2 at 2.86, 1 at 2.88 and 1 at 2.94 Å)"}, "shortest_distances_of_other_pairs_Å": {"Ca–C": 3.13, "Ca–Ca": 3.78}, "lowest_mixture_of_other_formulas": [{"formula": "CaCN2", "space_group": "R-3m", "share_of_atoms": 0.571, "formation_energy_eV_per_atom": -1.025, "structure_is_from": "the Materials Project"}, {"formula": "CaCl2", "space_group": "Pbcn", "share_of_atoms": 0.429, "formation_energy_eV_per_atom": -2.74, "structure_is_from": "the Materials Project"}], "energy_above_that_mixture_meV_per_atom": -21}, "notes_on_the_results": {"notes": ["Through its 3 N and 4 Cl, Ca shares edges with 7 Ca, and corners with 4 Ca. That count leaves out C.", "The relaxed crystal is itself among the listed phases, one from OQMD.", "No moments survive from a start with parallel spins.", "The band gap is indirect, from the zone-boundary point k = (1, 0, −0.5) to a point near k = (0.65, 0.39, 0.38). The least direct gap lies at the zone-boundary point k = (1, 0, 0). Here k is in the reciprocal axes of the conventional cell."]}, "run_times": {"relaxation_and_ground_state": ["r²SCAN single point, 2 runs (7 atoms): 12 s (320 k-points) and 15 s (72 k-points, spin-polarised) on 4 vCPUs (Intel Xeon).", "r²SCAN relaxation (7 atoms, 72 k-points, 5 steps): 15 s on 4 vCPUs (Intel Xeon Platinum 8259CL).", "r²SCAN single point with band energies, 3 runs (7 atoms, 72 k-points): from 5 s (bands at 26 k-points) to 9 s (bands at 46 k-points) on 4 vCPUs (Intel Xeon), summing to 20 s.", "Together these used 4.1 vCPU-minutes."]}}